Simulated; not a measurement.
{"layers_of": "NH3", "formula": "H3N", "series": "Only the coverage changes.", "face": "Rh(111)", "about": "Part of a network of reactions for the thermal atomic layer deposition of Rh on itself. The slab was cut from the crystal at rev-vdW-DF2's lattice (a = 3.811 Å), and is 6.6 Å thick, with its lowest 50% of atoms held. In rev-vdW-DF2's tests of this slab with Cl, CO and an adatom, a finer k-mesh than the energies' moved an energy of adsorption by up to 0.01 eV (0.6%), a wider cell (where the site was the same) by 0.04 eV (2.1%), and more held layers by 0.06 eV (3.0%), where the percentages are of those energies' mean size. The clean slab has no moment in rev-vdW-DF2, but r²SCAN+rVV10 has a magnetic state that is 3 meV an atom lower, which isn't used.", "method": "Plane-wave PAW DFT in our DFT code. rev-vdW-DF2 made the structures and vibrations, from starts that learned potentials proposed, and r²SCAN+rVV10, optB88-vdW and RPBE are single points on those structures. optB88-vdW is close kin to rev-vdW-DF2, so their agreement shows little. RPBE has no dispersion, so it binds large fragments too weakly, to the slab and to each other. A star marks what is adsorbed. Energies are electronic, with no zero-point energy unless they say so. PET-MAD ran with D3 dispersion. The slab is Rh64, with its lowest 32 atoms held, in a cell of 1.01 nm² by 22.5 Å, with a dipole correction. Its k-mesh is 2×2 shifted for structures and 3×3 shifted for energies, which are extrapolated from a Gaussian smearing of 0.2 eV. Each energy had a search for lower electronic states. rev-vdW-DF2's also tested for a magnet, and the other methods have spin only where it found one. Each layer is the lowest that was found with every copy whole and touching the slab, and with no atom of the slab over about 1.8 Å from its site. It has to repeat with the cell, so an order that doesn't fit is missed. Copies may not come within bonding distance, of about 1.25 single bonds, except by metal, Si or B atoms, or as bare P. Nothing here tests a layer against breaking up, or against a compound of the film.", "known_errors": ["Against 9 binding energies of H, O and small molecules on Ru, Rh and Ir, derived from measurements, the mean absolute error was 0.33 eV (29% of the mean size) in rev-vdW-DF2, 0.49 (43%) in r²SCAN+rVV10, 0.33 (29%) in optB88-vdW and 0.29 (25%) in RPBE. In rev-vdW-DF2, all of them were too strong. RPBE's error is mostly that of NH₃ and two alkanes, which it binds too weakly or not at all. In rev-vdW-DF2, 7 differences between them of over 0.2 eV (0.61 on average) were 25% off, and 100% had the right sign. So rev-vdW-DF2 missed our pass mark (0.2 eV and 25%, with differences under 50% off and 85% right in sign). Trends between faces are barely tested. No measured case had a halogen, a precursor or a large ligand, or was on Mo or a compound.", "Against the 7 densest layers seen in vacuum on Ru and Rh, the mean absolute error was 0.10 of a layer (17% of the mean size) in rev-vdW-DF2, 0.14 (23%) in r²SCAN+rVV10, 0.10 (17%) in optB88-vdW and 0.08 (14%) in RPBE. Ours end where one more molecule binds by under 30 kT, partly at assumed temperatures, and Cl's and Br's were 56% and 31% too dense in rev-vdW-DF2, though slow sticking may limit the measured ones. Against 2 measured falls of binding with coverage on Ru, the mean absolute error was 0.18 eV (41% of the mean size) in rev-vdW-DF2, 0.15 (34%) in r²SCAN+rVV10, 0.18 (40%) in optB88-vdW and 0.07 (16%) in RPBE. So rev-vdW-DF2 met our pass mark (20% in the layers, and 0.2 eV and 50% in the falls). No measured case was of a large ligand, or on Mo or a compound.", "For 42 random fragments and faces, a search twice as long from another seed differed by 0.010 eV a copy on average over 216 counts (4% of their mean change with coverage), and 0.24 at worst, where no atom of the slab had moved by over 0.8 Å. Where one had, it was 0.037 eV a copy on average over 69 counts (11% of their mean change with coverage), and 0.23 at worst.", "In 54 random cases with no spin in the narrower cells, VASP's r²SCAN+rVV10 gave the changes in a copy's mean energy with coverage within 0.011 eV of this program's on average (2.4% of their mean size), and 0.05 eV at worst."], "search": "At each count the learned potential PET-MAD began 64 to 96 relaxations, of ordered and random arrangements and of changes to the lowest. Another learned potential also ranked the lowest, with short anneals. DFT relaxed up to 4 of each count, and a lower one may exist.", "reaction": "NH3(g) → NH3*", "how_to_read": "A further copy's energy is the mean for those added since the row before. Structures have z from the clean slab's highest atom, and leave out H. Distances between copies leave out H. Only the last listed copy vibrates, with everything else still, and it needn't be a typical one.", "clean_face_in_rev-vdW-DF2": {"sides_Å": [[10.78, 0.0], [-5.39, 9.34]], "repeats_of_its_smallest_cell": 16, "work_function_eV": 5.43, "highest_atoms_Å": "Rh -0.01 0.00 -2.17; Rh -1.35 2.34 -2.17; Rh -2.70 4.67 -2.17; Rh -4.05 7.00 -2.17; Rh 2.69 0.00 -2.17; Rh 1.34 2.34 -2.17; Rh -0.01 4.67 -2.17; Rh -1.35 7.01 -2.17; Rh 5.38 0.00 -2.17; Rh 4.04 2.34 -2.17; Rh 2.69 4.67 -2.17; Rh 1.34 7.01 -2.17; Rh 8.08 0.00 -2.17; Rh 6.73 2.34 -2.17; Rh 5.38 4.67 -2.17; Rh 4.04 7.01 -2.17; Rh -0.01 1.56 0.00; Rh -1.35 3.89 0.00; Rh -2.70 6.23 0.00; Rh -4.05 8.56 0.00; Rh 2.69 1.56 0.00; Rh 1.34 3.89 0.00; Rh -0.01 6.23 0.00; Rh -1.36 8.56 0.00; Rh 5.38 1.56 0.00; Rh 4.04 3.89 0.00; Rh 2.69 6.23 0.00; Rh 1.34 8.56 0.00; Rh 8.08 1.56 0.00; Rh 6.73 3.89 0.00; Rh 5.38 6.23 0.00; Rh 4.03 8.56 0.00"}, "layers": [{"copies": 1, "per_nm²": 1.0, "each_further_copy_eV": {"rev-vdW-DF2": -1.14, "r²SCAN+rVV10": -1.26, "optB88-vdW": -1.13, "RPBE": -0.59, "range": "0.67 eV, 65% of their mean size (0.13 eV without RPBE)", "signs": "agree"}, "in_rev-vdW-DF2": {"copies_by_their_bonds": {"N to 1 Rh": 1}, "bonds_to_the_slab_Å": {"N–Rh": "2.14"}, "mean_bader_charge_e": 0.19, "work_function_eV": 4.49, "largest_move_of_a_slab_atom_Å": 0.11, "the_last_copy's_wavenumbers_cm-1": "69 109 112 355 611 612 1143 1577 1577 3313 3430 3431", "structure_Å": "N 5.36 6.23 2.25"}}, {"copies": 2, "per_nm²": 2.0, "each_further_copy_eV": {"rev-vdW-DF2": -0.96, "r²SCAN+rVV10": -1.09, "optB88-vdW": -0.96, "RPBE": -0.41, "range": "0.68 eV, 80% of their mean size (0.13 eV without RPBE)", "signs": "agree"}, "mean_of_all_copies_eV": {"rev-vdW-DF2": -1.05, "r²SCAN+rVV10": -1.17, "optB88-vdW": -1.04, "RPBE": -0.5}, "in_rev-vdW-DF2": {"copies_by_their_bonds": {"N to 1 Rh": 2}, "bonds_to_the_slab_Å": {"N–Rh": "2.14"}, "to_the_nearest_other_copy_Å": "4.80", "mean_bader_charge_e": 0.16, "work_function_eV": 3.75, "largest_move_of_a_slab_atom_Å": 0.1, "the_last_copy's_wavenumbers_cm-1": "80 109 110 352 593 597 1101 1568 1572 3307 3431 3437", "structure_Å": "N -2.72 6.30 2.24; N 8.06 1.51 2.24"}}, {"copies": 3, "per_nm²": 3.0, "each_further_copy_eV": {"rev-vdW-DF2": -0.83, "r²SCAN+rVV10": -0.95, "optB88-vdW": -0.82, "RPBE": -0.26, "range": "0.69 eV, 97% of their mean size (0.13 eV without RPBE)", "signs": "agree"}, "mean_of_all_copies_eV": {"rev-vdW-DF2": -0.98, "r²SCAN+rVV10": -1.1, "optB88-vdW": -0.97, "RPBE": -0.42}, "in_rev-vdW-DF2": {"copies_by_their_bonds": {"N to 1 Rh": 3}, "bonds_to_the_slab_Å": {"N–Rh": "2.14 to 2.15"}, "to_the_nearest_other_copy_Å": "5.37 to 5.38", "mean_bader_charge_e": 0.13, "work_function_eV": 3.2, "largest_move_of_a_slab_atom_Å": 0.09, "the_last_copy's_wavenumbers_cm-1": "38 108 113 348 582 592 1070 1559 1560 3294 3427 3430", "structure_Å": "N 6.71 3.91 2.23; N 4.02 8.56 2.23; N 1.33 3.91 2.23"}}, {"copies": 4, "per_nm²": 4.0, "each_further_copy_eV": {"rev-vdW-DF2": -0.75, "r²SCAN+rVV10": -0.86, "optB88-vdW": -0.74, "RPBE": -0.17, "range": "0.69 eV, 110% of their mean size (0.12 eV without RPBE)", "signs": "agree"}, "mean_of_all_copies_eV": {"rev-vdW-DF2": -0.92, "r²SCAN+rVV10": -1.04, "optB88-vdW": -0.91, "RPBE": -0.36}, "in_rev-vdW-DF2": {"copies_by_their_bonds": {"N to 1 Rh": 4}, "bonds_to_the_slab_Å": {"N–Rh": "2.14"}, "to_the_nearest_other_copy_Å": "5.38", "mean_bader_charge_e": 0.1, "work_function_eV": 2.79, "largest_move_of_a_slab_atom_Å": 0.08, "the_last_copy's_wavenumbers_cm-1": "48 110 112 346 581 581 1045 1552 1553 3283 3420 3423", "structure_Å": "N -1.37 3.91 2.22; N 1.32 8.57 2.22; N 4.02 3.90 2.23; N -4.06 8.57 2.23"}}, {"copies": 5, "per_nm²": 5.0, "each_further_copy_eV": {"rev-vdW-DF2": -0.24, "r²SCAN+rVV10": -0.34, "optB88-vdW": -0.25, "RPBE": 0.4, "range": "0.74 eV, 241% of their mean size (0.10 eV without RPBE)", "signs": "differ, but only by RPBE's"}, "mean_of_all_copies_eV": {"rev-vdW-DF2": -0.78, "r²SCAN+rVV10": -0.9, "optB88-vdW": -0.78, "RPBE": -0.2}, "in_rev-vdW-DF2": {"copies_by_their_bonds": {"N to 1 Rh": 5}, "bonds_to_the_slab_Å": {"N–Rh": "2.15 to 2.17"}, "to_the_nearest_other_copy_Å": "3.21 to 4.45", "mean_bader_charge_e": 0.07, "work_function_eV": 2.6, "largest_move_of_a_slab_atom_Å": 0.09, "the_last_copy's_wavenumbers_cm-1": "108 141 181 317 539 545 1023 1537 1565 3250 3377 3406", "structure_Å": "N -1.58 8.74 2.23; N 8.04 1.85 2.23; N 0.02 5.96 2.23; N 3.97 3.90 2.23; N 4.25 8.41 2.23"}}, {"copies": 6, "per_nm²": 6.0, "each_further_copy_eV": {"rev-vdW-DF2": -0.31, "r²SCAN+rVV10": -0.4, "optB88-vdW": -0.31, "RPBE": 0.34, "range": "0.74 eV, 218% of their mean size (0.09 eV without RPBE)", "signs": "differ, but only by RPBE's"}, "mean_of_all_copies_eV": {"rev-vdW-DF2": -0.7, "r²SCAN+rVV10": -0.82, "optB88-vdW": -0.7, "RPBE": -0.11}, "in_rev-vdW-DF2": {"copies_by_their_bonds": {"N to 1 Rh": 6}, "bonds_to_the_slab_Å": {"N–Rh": "2.17"}, "to_the_nearest_other_copy_Å": "3.13", "mean_bader_charge_e": 0.04, "work_function_eV": 2.46, "largest_move_of_a_slab_atom_Å": 0.08, "the_last_copy's_wavenumbers_cm-1": "117 154 197 309 512 524 993 1537 1557 3244 3375 3401", "structure_Å": "N -1.47 8.71 2.23; N 5.49 6.47 2.22; N 0.12 6.01 2.23; N 7.79 1.56 2.23; N 3.95 3.76 2.23; N 0.13 1.58 2.23"}}, {"copies": 7, "per_nm²": 7.0, "each_further_copy_eV": {"rev-vdW-DF2": 0.01, "r²SCAN+rVV10": -0.1, "optB88-vdW": 0.0, "RPBE": 0.69, "range": "0.79 eV, 395% of their mean size (0.11 eV without RPBE)", "signs": "differ, but only by RPBE's"}, "mean_of_all_copies_eV": {"rev-vdW-DF2": -0.6, "r²SCAN+rVV10": -0.71, "optB88-vdW": -0.6, "RPBE": 0.0}, "in_rev-vdW-DF2": {"copies_by_their_bonds": {"N to 1 Rh": 7}, "bonds_to_the_slab_Å": {"N–Rh": "2.17 to 2.22"}, "to_the_nearest_other_copy_Å": "3.01 to 3.20", "mean_bader_charge_e": 0.01, "work_function_eV": 2.41, "largest_move_of_a_slab_atom_Å": 0.09, "the_last_copy's_wavenumbers_cm-1": "152 183 234 265 482 519 1018 1499 1557 3156 3274 3349", "structure_Å": "N -1.50 8.68 2.23; N 5.81 6.29 2.26; N -0.20 5.80 2.25; N 7.81 1.62 2.24; N 4.07 3.61 2.22; N 0.17 1.59 2.23; N 2.65 6.78 2.24"}}, {"copies": 8, "per_nm²": 7.9, "each_further_copy_eV": {"rev-vdW-DF2": -0.01, "r²SCAN+rVV10": -0.14, "optB88-vdW": -0.02, "RPBE": 0.79, "range": "0.93 eV, 387% of their mean size (0.13 eV without RPBE)", "signs": "differ, but only by RPBE's"}, "mean_of_all_copies_eV": {"rev-vdW-DF2": -0.53, "r²SCAN+rVV10": -0.64, "optB88-vdW": -0.53, "RPBE": 0.1}, "in_rev-vdW-DF2": {"copies_by_their_bonds": {"N to 1 Rh": 8}, "bonds_to_the_slab_Å": {"N–Rh": "2.20"}, "to_the_nearest_other_copy_Å": "3.03", "mean_bader_charge_e": 0.0, "work_function_eV": 2.38, "largest_move_of_a_slab_atom_Å": 0.06, "the_last_copy's_wavenumbers_cm-1": "155 175 266 303 471 509 979 1534 1558 3202 3329 3362", "structure_Å": "N 3.86 4.14 2.24; N -2.88 6.48 2.24; N 1.16 8.80 2.24; N 6.86 3.63 2.24; N 4.16 8.30 2.24; N 0.11 5.97 2.24; N 2.81 1.30 2.24; N -0.18 1.81 2.24"}}], "denser_layers": "With 9 copies PET-MAD's relaxations left no such layer: a copy rose out of contact with the slab (32 starts). DFT didn't try that count. So the last row is where the search ended, and a real layer may saturate before or after it.", "lower_structures": ["In rev-vdW-DF2, with 8 in the cell, a start in which a copy rose out of contact with the slab ended 0.47 eV a cell lower, so that layer is at best metastable."], "whether_the_methods_agree_on_further_copies": {"margin_eV": 0.05, "on_each_member's_sign": {"agree": 4, "disagree": 4}, "on_each_pair's_order": {"agree": 27, "disagree": 0, "too_close_to_tell": 1}}, "at_equilibrium": {"about": "Which of these counts, or none, has the lowest free energy under 10 Pa of NH3 as an ideal gas. Every copy is given the last one's harmonic vibrations, or the nearest row's where that copy isn't bound as most are, with modes under 50 cm⁻¹ raised to that. The entropy of their arrangement is left out, so it's rough, and it says nothing of how fast the layer forms, or of whether it reacts instead.", "°C": [200, 300, 400], "copies": {"rev-vdW-DF2": [0, 0, 0], "r²SCAN+rVV10": [1, 0, 0], "optB88-vdW": [0, 0, 0], "RPBE": [0, 0, 0]}, "the_next_lowest_in_rev-vdW-DF2": ["1, at +0.00 eV a cell", "1, at +0.22 eV a cell", "1, at +0.44 eV a cell"]}, "run_times": ["a search for a fragment's layers with the learned potential PET-MAD (100 atoms): 1,330 s on 16 vCPUs (AMD EPYC).", "anneals by molecular dynamics, and relaxations with a learned potential, and not DFT, 8 runs (68 to 96 atoms): 75 to 103 s each on one shared H100.", "relaxations with a learned potential, and not DFT, 8 runs (68 to 96 atoms): 1 to 3 s each on one shared H100.", "rev-vdW-DF2 relaxation of a slab in our DFT code, 31 runs (64 to 96 atoms): 25 to 164 s each on 16 vCPUs (AMD EPYC).", "rev-vdW-DF2 single point on a slab in our DFT code, with a search for lower electronic states, 10 runs (64 to 96 atoms): 21 to 341 s each on 16 vCPUs (AMD EPYC).", "r²SCAN+rVV10 single point on a slab in our DFT code, with a search for lower electronic states, 9 runs (64 to 96 atoms): 103 to 158 s each on 16 vCPUs (AMD EPYC).", "optB88-vdW single point on a slab in our DFT code, with a search for lower electronic states, 9 runs (64 to 96 atoms): 31 to 60 s each on 16 vCPUs (AMD EPYC).", "RPBE single point on a slab in our DFT code, with a search for lower electronic states, 9 runs (64 to 96 atoms): 25 to 47 s each on 16 vCPUs (AMD EPYC).", "rev-vdW-DF2 force constants of an adsorbate by finite differences in our DFT code, 8 runs (68 to 96 atoms): 221 to 411 s each on 16 vCPUs (AMD EPYC)."]}